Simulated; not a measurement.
{"formula": "WMoS4", "space_group": "Cmm2", "property": "Seebeck coefficient against doping and temperature", "of": {"carriers": "holes"}, "method": {"name": "Boltzmann equation at a constant relaxation time, on HSE06's bands with spin–orbit coupling, as our own script fitted them to its levels and r²SCAN's", "program": "The DFT code and BoltzTraP2 26.3.1"}, "notes": ["BoltzTraP2 interpolated the bands from 378 k-points that symmetry leaves distinct, and misses further points near the edges by about 1 meV.", "Each mass is that of one parabolic band with as many holes and the same conductivity or Seebeck coefficient.", "The values without an axis are for grains of all orientations side by side.", "While one sign of carrier conducts, the coefficient depends on how the relaxation time changes with energy, and not on its length. The second set of values has scattering in proportion to the density of states, which in doped crystals missed measurements by more, nearly always falling short, and sometimes had the wrong sign.", "Doping only moves the Fermi level in the static crystal's bands, which is crude at 10²¹ per cm³. Phonon drag and polarons are left out, and whether the crystal can be so doped or so heated isn't calculated."], "caution": "Some of these results are doubtful; see the notes after them.", "structure": {"cell": {"a": 3.179, "b": 12.644, "c": 5.488}, "sites": [["W", "2a", 0, 0, 0], ["Mo", "2b", 0, 0.5, 0.4978], ["S", "4e", 0, 0.1233, 0.3318], ["S", "4e", 0, 0.3769, 0.833]], "relaxed_in": "r²SCAN+rVV10", "starting_structure": "a calculated one from the Open Quantum Materials Database"}, "values": {"net_doping_per_cm3": [1e+18, 1e+19, 1e+20, 1e+21], "seebeck_coefficient_microvolt_per_K": {"300 K": [450, 256, 94, 34], "600 K": [540, 344, 160, 63], "900 K": [596, 399, 210, 89]}, "seebeck_coefficient_with_scattering_by_density_of_states_microvolt_per_K": {"300 K": [402, 212, 66, -10], "600 K": [493, 297, 120, 4], "900 K": [542, 346, 158, 19]}, "seebeck_coefficient_by_axis_microvolt_per_K": {"a": {"300 K": [450, 256, 94, 36], "600 K": [540, 344, 160, 65], "900 K": [597, 400, 211, 90]}, "b": {"300 K": [449, 256, 94, 24], "600 K": [539, 342, 158, 48], "900 K": [592, 394, 204, 72]}, "c": {"300 K": [452, 258, 95, 40], "600 K": [542, 345, 162, 73], "900 K": [600, 403, 216, 103]}}, "conductivity_over_relaxation_time_1e18_per_ohm_m_s": {"300 K": [0.039, 0.39, 3.9, 34], "600 K": [0.039, 0.39, 3.8, 34], "900 K": [0.038, 0.38, 3.7, 34]}, "conductivity_over_relaxation_time_by_axis_1e18_per_ohm_m_s": {"a": {"300 K": [0.045, 0.45, 4.4, 40], "600 K": [0.044, 0.44, 4.3, 40], "900 K": [0.043, 0.43, 4.3, 39]}, "b": {"300 K": [0.039, 0.38, 3.8, 30], "600 K": [0.038, 0.38, 3.7, 29], "900 K": [0.036, 0.36, 3.6, 28]}, "c": {"300 K": [0.034, 0.34, 3.4, 33], "600 K": [0.034, 0.34, 3.4, 33], "900 K": [0.034, 0.34, 3.4, 34]}}, "undoped_seebeck_coefficient_microvolt_per_K": {"900 K": -60}, "undoped_seebeck_coefficient_with_scattering_by_density_of_states_microvolt_per_K": {"900 K": 626}, "undoped_seebeck_coefficient_by_axis_microvolt_per_K": {"a": {"900 K": -108}, "b": {"900 K": 269}, "c": {"900 K": -231}}, "undoped_conductivity_over_relaxation_time_1e18_per_ohm_m_s": {"900 K": 0.00087}, "undoped_conductivity_over_relaxation_time_by_axis_1e18_per_ohm_m_s": {"a": {"900 K": 0.001}, "b": {"900 K": 0.00063}, "c": {"900 K": 0.00093}}, "undoped_carriers_of_each_sign_per_cm3": {"900 K": 1.2e+16}, "fermi_level_below_the_valence_band_top_eV": {"300 K": [-0.07, -0.01, 0.1, 0.46], "600 K": [-0.2, -0.07, 0.08, 0.45], "900 K": [-0.34, -0.16, 0.05, 0.42]}, "conductivity_mass_in_electron_masses": {"300 K": [0.72, 0.72, 0.73, 0.82], "600 K": [0.73, 0.73, 0.74, 0.82], "900 K": [0.74, 0.75, 0.75, 0.83]}, "seebeck_mass_in_electron_masses": {"300 K": [0.72, 0.72, 0.72, 1.1], "600 K": [0.72, 0.72, 0.72, 1.1], "900 K": [0.74, 0.74, 0.75, 1.0]}, "highest_power_factor_over_relaxation_time_1e10_W_per_m_K2_s": {"300 K": 3.9, "600 K": 13, "900 K": 27}, "doping_at_that_power_factor_per_cm3": {"300 K": 1e+21, "600 K": 1e+21, "900 K": 1e+21}, "seebeck_coefficient_at_that_power_factor_microvolt_per_K": {"300 K": 34, "600 K": 63, "900 K": 89}, "with_a_coefficient_of_at_least_100_microvolt_per_K": {"highest_power_factor_over_relaxation_time_1e10_W_per_m_K2_s": {"300 K": 3.6, "600 K": 10, "900 K": 23}, "doping_at_that_power_factor_per_cm3": {"300 K": 6e+19, "600 K": 2e+20, "900 K": 7e+20}, "seebeck_coefficient_at_that_power_factor_microvolt_per_K": {"300 K": 128, "600 K": 131, "900 K": 101}}, "gap_of_these_bands_eV": 1.49}, "ground_state": {"method": "r²SCAN+rVV10", "program": "dft", "energy_above_hull_meV_per_atom": 3, "magnetic_order": "none"}, "notes_on_the_results": {"notes": ["The bands are r²SCAN's, corrected by a fit to HSE06's own levels at 67 k-points. Near the edges the fit misses a point that is left out of it by about 5 meV, on average.", "The bands have a gap of 1.49 eV, against a gap of 1.04 eV in r²SCAN with spin–orbit coupling.", "Within 0.3 eV of their top, the valence bands have maxima at the zone-boundary point k = (0, 1, 0) (one valley). Here k is in the reciprocal axes of the conventional cell. Valleys with a barrier of under 15 meV between them count as one.", "The undoped values hang on the gap, and the coefficient above all on the assumption that electrons and holes have the same relaxation time. At 900 K the two sets disagree even in its sign, so the bands alone don't settle it. At 900 K they hold only for a perfect crystal, since a real one's defects can outnumber so few carriers. At 300 and 600 K the gap is too wide for the sums to give them.", "The highest power factor is sought among the dopings of 10¹⁷ to 10²¹ per cm³ that give the coefficient the carriers' own sign, and leave the Fermi level within 0.5 eV of the gap. At 300, 600 and 900 K it is still rising at one of those limits. At 300, 600 and 900 K its coefficient is under 100 μV/K in size, so the carriers' own conduction of heat would leave a poor thermoelectric.", "The remaining notes are on the crystal's structure and ground state.", "At its size, the gap in r²SCAN+rVV10 is typically 20 to 40% too narrow, by our tests, and can be under half the real one."], "on_the_method": {"known_error": "In our only tests with gaps over 1 eV in r²SCAN, on three oxides and TiCoSb, whose gaps reach 2.2 eV, it fell short of all 14 measured coefficients, typically by a third."}}, "run_times": {"this_property": ["r²SCAN single point, 2 runs (6 atoms): 5 s (120 k-points) and 9 s (360 k-points) on 4 vCPUs (AMD EPYC).", "r²SCAN single point with band energies, 3 runs (6 atoms, 120 k-points): from 6 s (bands at 35 k-points) to 8 s (bands at 29 k-points) on 4 vCPUs (AMD EPYC), summing to 22 s.", "r²SCAN+SOC single point with band energies, 4 runs (6 atoms, 120 k-points): from 9 s (bands at 80 k-points) to 19 s (bands at 213 k-points) on 16 vCPUs (AMD EPYC), summing to 52 s.", "r²SCAN+SOC single point with band energies, 2 runs (6 atoms, 120 k-points): 12 s (bands at 4 k-points) and 18 s (bands at 26 k-points) on 4 vCPUs (AMD EPYC).", "Gaussian-process model of a hybrid's correction to the bands, 3 runs: 2 to 3 s each on 4 vCPUs (AMD EPYC), summing to 8 s.", "HSE06+SOC single point with band energies, 2 runs (6 atoms, 80 k-points, light settings): 72 s (bands at 18 k-points) and 88 s (bands at 23 k-points) on 16 vCPUs (AMD EPYC).", "BoltzTraP2, band interpolation and Boltzmann transport (6 atoms, 12 bands, 378 irreducible k-points): 11 s on 4 vCPUs (AMD EPYC).", "BoltzTraP2, band interpolation and search for valleys (6 atoms, 12 bands, 378 irreducible k-points): 7 s on 4 vCPUs (AMD EPYC).", "Together these used 63 vCPU-minutes."]}}